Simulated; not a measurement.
{"formula": "Sr2CuRuO6", "space_group": "C2/m", "property": "relaxed structure and formation energy", "method": {"name": "r²SCAN", "program": "dft", "known_error": "On oxides and halides in our tests, it missed measured formation enthalpies by 0.07 eV per atom and volumes by 1% on average. Its competing phases and elements may have used any of our builds. Put on one zero, their energies agreed within 0.13 meV per atom in nine of ten, but about one magnetic run in fifty ended in another state."}, "notes": ["DFT took every step of the relaxation. No distortion of lower symmetry was looked for, except any that an order of spins or orbitals brings, so the crystal may be unstable against one.", "The hull is built from a list of measured and predicted phases of these elements, in the same method. Most of those were relaxed by a learned potential and then loosely by DFT, which in a few left the potential's cell as it was.", "In our tests the cohesive energies of 22 transition metals missed by 0.4 eV per atom on average, and a compound carries its elements' errors in proportion.", "A label such as O1 counts that element's sites, in the structure's order.", "The formation energy is relative to fcc Sr (ferromagnetic in r²SCAN, unlike the real metal; the moments lower that metal by about 8 meV per Sr atom), fcc Cu, hcp Ru and O₂ molecules.", "Our list of phases has no other structure of this formula, so none was compared.", "r²SCAN binds monovalent Cu in oxides too weakly against divalent Cu and the metal, by about 0.1 eV for each Cu atom in our test against measurement. So it makes Cu₂O unstable against CuO and Cu, though the real one is stable.", "Its gap is called direct or indirect in the zone of the magnetic cell, which is twice as large as the crystal's primitive cell and folds its bands.", "The calculation leaves out spin–orbit coupling, which is strong on Ru, and can change or remove the moments, and with them the order and any gap.", "r²SCAN can choose the wrong magnetic order, or give one to a crystal that really has none."], "caution": "Some of these results are doubtful; see the notes after them.", "structure": {"cell": {"a": 9.551, "b": 5.498, "c": 5.587, "beta": 125.78}, "sites": [["Sr", "4i", 0.2506, 0, 0.7489], ["Cu", "2a", 0, 0, 0], ["Ru", "2d", 0, 0.5, 0.5], ["O", "4i", 0.2519, 0, 0.1955], ["O", "8j", 0.0297, 0.254, 0.2849]], "relaxed_in": "r²SCAN", "before_relaxation": {"source": "a calculated one from the Open Quantum Materials Database", "space_group": "P-1", "cell": {"a": 5.461, "b": 5.464, "c": 5.563, "alpha": 119.01, "beta": 118.16, "gamma": 90.93}, "sites": [["Sr", "2i", 0.2506, 0.7556, 0.5061], ["Cu", "1a", 0, 0, 0], ["Ru", "1e", 0.5, 0.5, 0], ["O", "2i", 0.1923, 0.2283, 0.9202], ["O", "2i", 0.2783, 0.7746, 0.0123], ["O", "2i", 0.3027, 0.3094, 0.5336]]}}, "values": {"formation_energy_eV_per_atom": -1.896, "energy_above_hull_meV_per_atom": 31, "cohesive_energy_eV_per_atom": 4.98, "band_gap_eV": 0.33, "gap_is_direct": false, "least_direct_gap_eV": 0.37, "density_g_per_cm3": 6.08, "volume_Å3_per_atom": 11.9, "magnetic_order": "antiferromagnetic", "kind_of_order_is_decided_in_this_method": false, "net_moment_μB_per_formula_unit": 0.0, "dimensions_of_bonding": 3, "is_polar": false, "nearest_neighbours_Å": {"Ru–O": 1.94, "Cu–O": 1.98, "Sr–O": 2.49}, "neighbours": {"Sr": "11 O at 2.49 to 2.93 Å [1 more O at 3.10 Å]", "Cu": "6 O (2 at 1.98 and 4 at 2.01 Å) [CuO₆ octahedron]", "Ru": "6 O (4 at 1.94 and 2 at 1.95 Å) [RuO₆ octahedron]", "O1": "1 Ru at 1.95 Å, 1 Cu at 1.98 Å (Ru–O–Cu 162°) and 3 Sr (1 at 2.49 and 2 at 2.77 Å)", "O2": "1 Ru at 1.94 Å, 1 Cu at 2.01 Å (Ru–O–Cu 167°) and 4 Sr (2 at 2.59 and 2 at 2.93 Å)"}, "shortest_distances_of_other_pairs_Å": {"Sr–Cu": 3.36, "Sr–Ru": 3.37, "Sr–Sr": 3.86, "Cu–Ru": 3.87}, "lowest_mixture_of_other_formulas": [{"formula": "Sr5Ru4O15", "space_group": "P-3c1", "share_of_atoms": 0.4, "formation_energy_eV_per_atom": -2.084, "structure_is_by_analogy": true}, {"formula": "SrCu2O4", "space_group": "I4_1/a", "share_of_atoms": 0.35, "formation_energy_eV_per_atom": -1.467, "structure_is_by_analogy": true}, {"formula": "Sr4Ru2O9", "space_group": "P321", "share_of_atoms": 0.25, "formation_energy_eV_per_atom": -2.319, "structure_is_from": "the Materials Project"}], "energy_above_that_mixture_meV_per_atom": 31}, "notes_on_the_results": {"notes": ["The crystal's relaxation began in space group P-1 with 10 atoms in the primitive cell, and ended within 0.03 Å of the higher symmetry of space group C2/m.", "Through its 11 O, Sr shares faces with 4 Sr, 3 Cu and 3 Ru, edges with 2 Sr, 1 Cu and 1 Ru, and corners with 10 Sr. Through its 6 O, Cu shares faces with 6 Sr, edges with 2 Sr, and corners with 6 Ru. Through its 6 O, Ru shares faces with 6 Sr, edges with 2 Sr, and corners with 6 Cu.", "Started from a learned potential's guess instead, DFT relaxes the crystal into another form, which isn't clearly lower.", "The magnetic order is undecided, since the lowest states are too close to rank with confidence.", "In its magnetic order, a distortion shifts atoms by up to 0.07 Å, which is averaged out in the structure that is given. Before that averaging, Ru has 6 O at 1.89 to 2.01 Å; Cu has 6 O at 1.92 to 2.04 Å.", "Without a U, the gap in r²SCAN of a compound with moments on an open d shell can be several times too narrow."]}, "run_times": {"relaxation_and_ground_state": ["The learned potential PET-MAD, first guess at the structure, which DFT may not use (10 atoms): 14 s on 4 vCPUs (AMD EPYC).", "r²SCAN single point, 12 runs (10 atoms): from 9 s (245 k-points, light settings) to 20 s (80 k-points, spin-polarised) on 4 vCPUs (AMD EPYC), summing to 2.8 min.", "r²SCAN single point, 26 runs (spin-polarised): from 6 s (10 atoms, 6×6×6 k-mesh, light settings) to 60 s (20 atoms, 405 k-points) on 16 vCPUs (AMD EPYC), summing to 6.8 min.", "r²SCAN relaxation, 12 runs (spin-polarised): from 16 s (10 atoms, 5×5×5 k-mesh, 6 steps) to 3.0 min (20 atoms, 168 k-points, 14 steps) on 16 vCPUs (AMD EPYC), summing to 11 min.", "r²SCAN single point with band energies, 3 runs (20 atoms, 168 k-points, spin-polarised): from 43 s (bands at 30 k-points) to 1.9 min (bands at 285 k-points) on 16 vCPUs (AMD EPYC), summing to 3.6 min.", "Together these used 5.9 vCPU-hours."]}}